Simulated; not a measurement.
{"formula": "Y5Fe2", "space_group": "C2/c", "property": "electric field gradients and quadrupole couplings", "method": {"name": "r²SCAN", "program": "dft", "known_error": "In our tests on 74 crystals, none a known magnet or with a U, 83 quadrupole couplings lay typically 10% from the measured ones, but small ones can be far off, and in four salts with nearly degenerate d orbitals Fe's Mössbauer splittings were mostly 1.6 to 3 times too large."}, "notes": ["The gradients are for atoms at rest. Vzz is the tensor's principal value of largest size. A site's number counts its element's sites in the structure's order.", "The gradients are those of the magnetic state, whose order, uneven filling of the orbitals or slight distortion can give a site a gradient or an asymmetry that the structure's symmetry forbids. Where it makes a site's atoms differ, the largest is given.", "The remaining notes are on the crystal's structure and ground state.", "r²SCAN puts the magnetic metals Cr, Fe and Co too low in energy beside many of their compounds, so one that has been made can seem unstable, most of all where that element is among its competing phases.", "r²SCAN can give a metal moments that are too large, or that the real one lacks, and can choose the wrong order."], "caution": "Some of these results are doubtful; see the notes after them.", "structure": {"cell": {"a": 15.924, "b": 6.397, "c": 7.389, "beta": 95.87}, "sites": [["Y", "4e", 0, 0.0872, 0.25], ["Y", "8f", 0.0919, 0.3807, 0.9157], ["Y", "8f", 0.219, 0.0744, 0.3201], ["Fe", "8f", 0.1065, 0.2033, 0.575]], "relaxed_in": "r²SCAN", "starting_structure": "a guess, made by putting other elements into another crystal's structure, and relaxing or resizing it with learned potentials"}, "values": {"sites": {"Y1": {"Vzz_1e21_V_per_m2": 2.41, "asymmetry": 0.53}, "Y2": {"Vzz_1e21_V_per_m2": -3.99, "asymmetry": 0.24}, "Y3": {"Vzz_1e21_V_per_m2": -6.62, "asymmetry": 0.29}, "Fe": {"Vzz_1e21_V_per_m2": -2.47, "asymmetry": 0.76, "Vzz_axis": "at 73° to its shortest bond (to Y)"}}}, "ground_state": {"method": "r²SCAN", "program": "dft", "energy_above_hull_meV_per_atom": 164, "magnetic_order": "antiferromagnetic"}, "notes_on_the_results": {"notes": ["By Löwdin's projections, Fe's d orbitals hold 6.83 electrons, and dxy + dx²−y² − (dxz + dyz)/2 − dz² is −0.08, with z along the axis of Vzz. These counts move charge from anions to cations, so they compare only between sites with like neighbours, and to about 0.03 electron. A positive imbalance makes Vzz more positive, but uneven p orbitals, which aren't counted, often outweigh it.", "At Y1, Y2 and Y3, a coarser mesh of k-points may change the gradient by up to a quarter, or by 0.04 × 10²¹ V/m² where it is small.", "The remaining notes are on the crystal's structure and ground state.", "Against the structure on which the magnetic orders were first compared, the lowest one's relaxation strains the crystal by up to 3.5% and shifts atoms by up to 0.13 Å."]}, "run_times": {"this_property": ["r²SCAN single point with electric field gradients, 2 runs (28 atoms, spin-polarised): 1.8 min (144 k-points) and 1.8 min (80 k-points) on 16 vCPUs.", "r²SCAN single point (28 atoms, 144 k-points, spin-polarised): 75 s on 16 vCPUs (AMD EPYC).", "Together these used 77 vCPU-minutes."]}}